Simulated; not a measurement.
{"formula": "Mg2IrPd", "space_group": "P4/mmm", "property": "Mössbauer parameters", "of": {"nucleus": "193Ir"}, "method": {"name": "r²SCAN", "program": "dft", "known_error": "These runs use's own PAW data, which differ from the ground state's."}, "notes": ["Spin–orbit coupling is left out, which can move the gradients at and beside Ir. In our tests it moved some heavy elements' by next to nothing, and Bi's in Bi₂Se₃ by over half."], "values": {"sites": {"Ir": {"isomer_shift_mm_per_s": -0.35, "quadrupole_splitting_mm_per_s": 1.06, "Vzz_1e21_V_per_m2": 6.89, "asymmetry": 0, "Vzz_axis": "along c"}}}, "structure": {"cell": {"a": 3.13, "c": 6.191}, "sites": [["Mg", "2g", 0, 0, 0.241], ["Ir", "1c", 0.5, 0.5, 0], ["Pd", "1d", 0.5, 0.5, 0.5]], "relaxed_in": "r²SCAN", "starting_structure": "a calculated one from the Alexandria database"}, "ground_state": {"method": "r²SCAN", "program": "dft", "energy_above_hull_meV_per_atom": 17, "magnetic_order": "none"}, "notes_on_the_results": {"notes": ["The parameters are for atoms at rest. Velocities are for the γ ray of 73 keV. The splitting has the sign of eQVzz, for the ground level's tabulated quadrupole moment Q of +751 mb (Stone, IAEA, INDC(NDS)-0833, 2021).", "By Löwdin's projections in the DFT code, Ir's d orbitals hold 8.66 electrons, and dxy + dx²−y² − (dxz + dyz)/2 − dz² is −0.06, with z along the axis of Vzz. These counts move charge from anions to cations, so they compare only between sites with like neighbours, and to about 0.03 electron. A positive imbalance makes Vzz more positive, but uneven p orbitals, which aren't counted, often outweigh it.", "The isomer shift is against Ir metal, from the density at the nucleus by a straight line that is fitted to the measured shifts of 7 sites. So few sites make the known error itself unsure, and five of them are complex ions, which we calculated in salts of our own choice.", "The remaining notes are on the crystal's structure and ground state.", "Spin–orbit coupling takes the ground state's density of states at the Fermi level from 0.28 to 0.36 per eV per atom."]}, "run_times": {"this_property": ["r²SCAN single point with electric field gradients (4 atoms, 16,250 k-points): 68 s on 4 vCPUs (Intel Xeon).", "r²SCAN single point with electric field gradients on a coarser k-mesh as a check (4 atoms, 6,084 k-points): 53 s on 4 vCPUs (Intel Xeon).", "r²SCAN single point (4 atoms, 3,388 k-points): 19 s on 4 vCPUs (Intel Xeon).", "Together these used 9.3 vCPU-minutes."]}}